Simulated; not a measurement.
{"formula": "C15H21N2P", "space_group": "P-1", "property": "electric field gradients and quadrupole couplings", "method": {"name": "r²SCAN+rVV10", "program": "dft", "known_error": "In our tests on 74 crystals, 83 quadrupole couplings of various elements lay typically 10% from the measured ones, and within 25% four times in five, though small ones can be far off."}, "notes": ["The gradients are for atoms at rest. Vzz is the tensor's principal value of largest size. A coupling is the size of eQVzz/h, for the isotope's tabulated quadrupole moment Q (Stone, IAEA, INDC(NDS)-0833, 2021). A site's number counts its element's sites in the structure's order.", "Our tests had no ²H, and no ¹⁴N in a molecule. Where water or a CH₃, NH₃ or NH₄ group turns, a measured coupling is an average, and can be far smaller.", "The remaining notes are on the crystal's structure and ground state.", "In a crystal of molecules, the gap in r²SCAN+rVV10 was typically 35 to 45% narrower than by G₀W₀ in our tests."], "caution": "Some of these results are doubtful; see the notes after them.", "structure": {"cell": {"a": 8.116, "b": 8.581, "c": 11.619, "alpha": 109.27, "beta": 93.78, "gamma": 107.49}, "sites": [["C", "2i", -0.0174, 0.201, 0.1869], ["C", "2i", 0.0025, 0.3154, 0.3084], ["C", "2i", 0.0323, 0.8974, 0.3259], ["C", "2i", 0.1077, 0.2363, 0.1147], ["C", "2i", 0.1184, 0.443, 0.8665], ["C", "2i", 0.1493, 0.4684, 0.3556], ["C", "2i", 0.2433, 0.3734, 0.6356], ["C", "2i", 0.2582, 0.3888, 0.1624], ["C", "2i", 0.2746, 0.5064, 0.2839], ["C", "2i", 0.3731, 0.0072, 0.6446], ["C", "2i", 0.3901, 0.1049, 0.7715], ["C", "2i", 0.453, 0.881, 0.6056], ["C", "2i", 0.4279, 0.0556, 0.1835], ["C", "2i", 0.4942, 0.0712, 0.8562], ["C", "2i", 0.4481, 0.1531, 0.3095], ["H", "2i", 0.0108, 1.0064, 0.3965], ["H", "2i", 0.0176, 0.4784, 0.825], ["H", "2i", 0.0967, 0.7147, 0.6366], ["H", "2i", 0.07, 0.3905, 0.9362], ["H", "2i", 0.0925, 0.9455, 0.2575], ["H", "2i", 0.1329, 0.9168, 0.8517], ["H", "2i", 0.1219, 0.8498, 0.3678], ["H", "2i", 0.0915, 0.1464, 0.0201], ["H", "2i", 0.1367, 0.4057, 0.5979], ["H", "2i", 0.1672, 0.5607, 0.4496], ["H", "2i", 0.2356, 0.5594, 0.9104], ["H", "2i", 0.2795, 0.2823, 0.5598], ["H", "2i", 0.2968, 0.0301, 0.5755], ["H", "2i", 0.3562, 0.4941, 0.68], ["H", "2i", 0.3568, 0.3477, 0.0009], ["H", "2i", 0.3872, 0.6271, 0.3202], ["H", "2i", 0.3502, 0.0793, 0.1158], ["H", "2i", 0.3857, 0.2515, 0.3398], ["H", "2i", 0.4378, 0.8098, 0.5069], ["H", "2i", 0.4771, 0.5413, 0.1221], ["H", "2i", 0.5101, 0.1456, 0.9545], ["P", "2i", 0.1727, 0.2795, 0.7498], ["N", "2i", 0.3142, 0.2309, 0.8196], ["N", "2i", 0.3866, 0.4183, 0.0942]], "relaxed_in": "r²SCAN+rVV10", "starting_structure": "a measured one from the Crystallography Open Database"}, "values": {"sites": {"C1": {"Vzz_1e21_V_per_m2": 3.22, "asymmetry": 0.09}, "C2": {"Vzz_1e21_V_per_m2": 1.9, "asymmetry": 0.2}, "C3": {"Vzz_1e21_V_per_m2": 0.44, "asymmetry": 0.85}, "C4": {"Vzz_1e21_V_per_m2": 1.63, "asymmetry": 0.51}, "C5": {"Vzz_1e21_V_per_m2": 0.69, "asymmetry": 0.46}, "C6": {"Vzz_1e21_V_per_m2": 2.93, "asymmetry": 0.24}, "C7": {"Vzz_1e21_V_per_m2": 0.42, "asymmetry": 0.65}, "C8": {"Vzz_1e21_V_per_m2": 2.89, "asymmetry": 0.9}, "C9": {"Vzz_1e21_V_per_m2": 1.58, "asymmetry": 0.46}, "C10": {"Vzz_1e21_V_per_m2": 1.62, "asymmetry": 0.57}, "C11": {"Vzz_1e21_V_per_m2": -2.77, "asymmetry": 0.81}, "C12": {"Vzz_1e21_V_per_m2": 2.92, "asymmetry": 0.23}, "C13": {"Vzz_1e21_V_per_m2": 3.19, "asymmetry": 0.13}, "C14": {"Vzz_1e21_V_per_m2": 2.18, "asymmetry": 0.35}, "C15": {"Vzz_1e21_V_per_m2": 2.2, "asymmetry": 0.18}, "H1": {"Vzz_1e21_V_per_m2": 2.85, "asymmetry": 0.01, "isotope": "2H", "quadrupole_coupling_size_MHz": 0.197, "highest_NQR_line_MHz": 0.148}, "H2": {"Vzz_1e21_V_per_m2": 2.77, "asymmetry": 0.02, "isotope": "2H", "quadrupole_coupling_size_MHz": 0.192, "highest_NQR_line_MHz": 0.144}, "H3": {"Vzz_1e21_V_per_m2": 2.92, "asymmetry": 0.08, "isotope": "2H", "quadrupole_coupling_size_MHz": 0.202, "highest_NQR_line_MHz": 0.155}, "H4": {"Vzz_1e21_V_per_m2": 2.8, "asymmetry": 0.01, "isotope": "2H", "quadrupole_coupling_size_MHz": 0.193, "highest_NQR_line_MHz": 0.146}, "H5": {"Vzz_1e21_V_per_m2": 2.79, "asymmetry": 0.01, "isotope": "2H", "quadrupole_coupling_size_MHz": 0.193, "highest_NQR_line_MHz": 0.145}, "H6": {"Vzz_1e21_V_per_m2": 2.86, "asymmetry": 0.06, "isotope": "2H", "quadrupole_coupling_size_MHz": 0.197, "highest_NQR_line_MHz": 0.151}, "H7": {"Vzz_1e21_V_per_m2": 2.8, "asymmetry": 0.01, "isotope": "2H", "quadrupole_coupling_size_MHz": 0.194, "highest_NQR_line_MHz": 0.146}, "H8": {"Vzz_1e21_V_per_m2": 2.88, "asymmetry": 0.08, "isotope": "2H", "quadrupole_coupling_size_MHz": 0.199, "highest_NQR_line_MHz": 0.153}, "H9": {"Vzz_1e21_V_per_m2": 2.82, "asymmetry": 0.01, "isotope": "2H", "quadrupole_coupling_size_MHz": 0.195, "highest_NQR_line_MHz": 0.147}, "H10": {"Vzz_1e21_V_per_m2": 2.88, "asymmetry": 0.06, "isotope": "2H", "quadrupole_coupling_size_MHz": 0.199, "highest_NQR_line_MHz": 0.152}, "H11": {"Vzz_1e21_V_per_m2": 2.81, "asymmetry": 0.01, "isotope": "2H", "quadrupole_coupling_size_MHz": 0.194, "highest_NQR_line_MHz": 0.146}, "H12": {"Vzz_1e21_V_per_m2": 2.84, "asymmetry": 0.01, "isotope": "2H", "quadrupole_coupling_size_MHz": 0.196, "highest_NQR_line_MHz": 0.147}, "H13": {"Vzz_1e21_V_per_m2": 2.93, "asymmetry": 0.09, "isotope": "2H", "quadrupole_coupling_size_MHz": 0.202, "highest_NQR_line_MHz": 0.156}, "H14": {"Vzz_1e21_V_per_m2": 2.76, "asymmetry": 0.01, "isotope": "2H", "quadrupole_coupling_size_MHz": 0.191, "highest_NQR_line_MHz": 0.143}, "H15": {"Vzz_1e21_V_per_m2": 3.01, "asymmetry": 0.2, "isotope": "2H", "quadrupole_coupling_size_MHz": 0.208, "highest_NQR_line_MHz": 0.166}, "H16": {"Vzz_1e21_V_per_m2": 2.89, "asymmetry": 0.1, "isotope": "2H", "quadrupole_coupling_size_MHz": 0.2, "highest_NQR_line_MHz": 0.155}, "H17": {"Vzz_1e21_V_per_m2": 2.89, "asymmetry": 0.05, "isotope": "2H", "quadrupole_coupling_size_MHz": 0.2, "highest_NQR_line_MHz": 0.153}, "H18": {"Vzz_1e21_V_per_m2": 2.88, "asymmetry": 0.07, "isotope": "2H", "quadrupole_coupling_size_MHz": 0.199, "highest_NQR_line_MHz": 0.153}, "H19": {"Vzz_1e21_V_per_m2": 2.92, "asymmetry": 0.06, "isotope": "2H", "quadrupole_coupling_size_MHz": 0.202, "highest_NQR_line_MHz": 0.154}, "H20": {"Vzz_1e21_V_per_m2": 3.26, "asymmetry": 0.19, "isotope": "2H", "quadrupole_coupling_size_MHz": 0.225, "highest_NQR_line_MHz": 0.179}, "H21": {"Vzz_1e21_V_per_m2": 2.86, "asymmetry": 0.07, "isotope": "2H", "quadrupole_coupling_size_MHz": 0.198, "highest_NQR_line_MHz": 0.152}, "P": {"Vzz_1e21_V_per_m2": -1.28, "asymmetry": 0.57}, "N1": {"Vzz_1e21_V_per_m2": 6.81, "asymmetry": 0.14, "Vzz_axis": "at 26° to its shortest bond (to C)", "isotope": "14N", "quadrupole_coupling_size_MHz": 3.36, "highest_NQR_line_MHz": 2.64}, "N2": {"Vzz_1e21_V_per_m2": -7.88, "asymmetry": 0.34, "Vzz_axis": "at 79° to the line to its nearest atom, an H", "isotope": "14N", "quadrupole_coupling_size_MHz": 3.89, "highest_NQR_line_MHz": 3.25}}}, "ground_state": {"method": "r²SCAN+rVV10", "program": "dft", "energy_above_hull_meV_per_atom": 122, "magnetic_order": "none"}, "notes_on_the_results": {"notes": ["By Löwdin's projections, N1's p orbital along the axis of Vzz holds 1.18 electrons, and the two across it 1.57 each on average; N2's p orbital along the axis of Vzz holds 1.71 electrons, and the two across it 1.28 each on average. These counts move charge from anions to cations, so they compare only between sites with like neighbours, and to about 0.03 electron. In our tests such counts followed large changes of a gradient, but not always those of about 10%.", "Where the asymmetry is near 1, Vzz's sign and axis say little.", "The remaining notes are on the crystal's structure and ground state.", "Its volume ends 8% smaller than in the measured structure from which it began. The calculation leaves out thermal and zero-point expansion."]}, "run_times": {"this_property": ["r²SCAN+rVV10 single point with electric field gradients (78 atoms, 60 k-points): 47 s on 16 vCPUs (Intel Xeon).", "r²SCAN+rVV10 single point (78 atoms, 60 k-points): 1.7 min on 16 vCPUs (Intel Xeon).", "Together these used 40 vCPU-minutes."]}}